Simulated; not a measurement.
{"material": "amorphous La₀.₈Sr₀.₂O₁.₄ on 4H-SiC", "family": "amorphous insulators on GaN and silicon carbide", "design": {"channel": "4H-SiC", "host": "La", "guest": "Sr", "share": 0.2, "nitrogen": 0}, "what": "one periodic stack of amorphous La₀.₈Sr₀.₂O₁.₄ and 4H-SiC(0001), with two interfaces", "formula": "La28Sr7C120H24O61Si120", "method": "Quenched from the melt with the learned potential PET-MAD, and partly relaxed in r²SCAN with the channel's inner planes held. The barriers use this stack's line-up, HSE06 edges for the channel, and dielectric-dependent PBE0 edges for the vibrating glass. The channel is two mirrored halves, whose backs are capped with hydrogen and face each other across a gap.", "check_against_measurements": {"summary": "Barriers for holes were compared with 18 photoemission values from three groups, mostly of simple oxides on GaN. A change of insulator within one group's values was 0.63 eV off, against 1.03 eV for predicting no change, but among the metal oxides alone it was hardly better than predicting no change. Barriers for electrons failed the same check (1.6 eV off, no better than no change), and oxynitrides, the interface's own dipole and the other properties are unchecked.", "properties": {"barrier for holes": {"bar": "missed, with an error in a change of 0.63 eV, where 0.5 was allowed and predicting no change gives 1.03", "least_change_taken_as_resolved": "0.65 eV"}}, "failed": {"barrier for electrons": "an error in a change of 1.63 eV, against a bar of 0.50 and 1.60 for predicting no change"}}, "known_limit": "Against 12 measured cases on GaN and SiC, ten of this method's conduction edges were within about 0.8 eV, as often high as low. MgO's was about 3 eV too low, and that of an oxide of Al and Ti 1.5 eV too high. So a change in the barrier for electrons between insulators was no better than predicting none.", "caveats": ["By our own rule, a cell is partly crystallised if its cations' strongest Bragg peak is over half a perfect crystal's. Glassy ones have 0.15 to 0.4 of it, and some lie between.", "The hybrid's gaps of these glasses can miss those of real films by about 2 eV either way. Silica's is 9.9 eV against a measured 8.9 (Afanas'ev and Stesmans, 2000), and MgO's barriers on GaN are 2.3 eV for holes and 0.1 for electrons, against a measured 1.2 and 2.8 (Supardan and colleagues, 2019)."], "caution": "Some of these results are doubtful; see the notes after them.", "quench_ps": 13.8, "partly_crystallised": false, "strongest_bragg_peak_of_the_cations": 0.468, "barriers_ev": {"electrons": -0.136, "holes": 1.931}, "r2scan_gap_at_one_k_point_ev": 1.608, "largest_force_left_ev_angstrom": 0.504, "structure_from_learned_potential": {"lattice_angstrom": [[9.228, 5.328, 0.0], [-9.228, 5.328, 0.0], [0.0, 0.0, 46.445]], "sites_fractional": [["Si", 0.0001, 0.4974, 0.5918], ["Si", 0.1683, 0.8385, 0.591], ["Si", 0.998, 0.0001, 0.5913], ["Si", 0.1698, 0.3362, 0.5911], ["Si", 0.3356, 0.6713, 0.5931], ["Si", 0.3403, 0.1734, 0.5898], ["Si", 0.5075, 0.5051, 0.5912], ["Si", 0.6662, 0.8377, 0.5904], ["Si", 0.4984, 0.0062, 0.5889], ["Si", 0.6689, 0.3347, 0.5851], ["Si", 0.8358, 0.6658, 0.5903], ["Si", 0.8299, 0.1651, 0.5913], ["C", 0.1671, 0.6678, 0.5783], ["C", 0.332, 0.0035, 0.5757], ["C", 0.168, 0.1677, 0.5775], ["C", 0.338, 0.5045, 0.578], ["C", 0.4989, 0.8363, 0.5769], ["C", 0.5035, 0.339, 0.5754], ["C", 0.6704, 0.6707, 0.5769], ["C", 0.8337, 0.0016, 0.5766], ["C", 0.6676, 0.1679, 0.5751], ["C", 0.8376, 0.5018, 0.5759], ["C", 0.0001, 0.8345, 0.5769], ["C", 0.0003, 0.3327, 0.5774], ["Si", 0.1669, 0.6667, 0.5369], ["Si", 0.3324, 0.0001, 0.5357], ["Si", 0.1664, 0.1665, 0.5365], ["Si", 0.3342, 0.5013, 0.5368], ["Si", 0.4992, 0.8331, 0.5363], ["Si", 0.5003, 0.3344, 0.5352], ["Si", 0.6672, 0.6676, 0.5362], ["Si", 0.8336, 0.0004, 0.5362], ["Si", 0.667, 0.1667, 0.5351], ["Si", 0.8344, 0.5003, 0.5354], ["Si", 1.0, 0.8337, 0.5363], ["Si", 0.0002, 0.3332, 0.5366], ["C", 0.1667, 0.5, 0.5224], ["C", 0.3333, 0.8333, 0.5224], ["C", 0.1667, 1.0, 0.5224], ["C", 0.3333, 0.3333, 0.5224], ["C", 0.5, 0.6667, 0.5224], ["C", 0.5, 0.1667, 0.5224], ["C", 0.6667, 0.5, 0.5224], ["C", 0.8333, 0.8333, 0.5224], ["C", 0.6667, 1.0, 0.5224], ["C", 0.8333, 0.3333, 0.5224], ["C", 0.0, 0.6667, 0.5224], ["C", 0.0, 0.1667, 0.5224], ["Si", 0.1667, 0.5, 0.4816], ["Si", 0.3333, 0.8333, 0.4816], ["Si", 0.1667, 1.0, 0.4816], ["Si", 0.3333, 0.3333, 0.4816], ["Si", 0.5, 0.6667, 0.4816], ["Si", 0.5, 0.1667, 0.4816], ["Si", 0.6667, 0.5, 0.4816], ["Si", 0.8333, 0.8333, 0.4816], ["Si", 0.6667, 1.0, 0.4816], ["Si", 0.8333, 0.3333, 0.4816], ["Si", 0.0, 0.6667, 0.4816], ["Si", 0.0, 0.1667, 0.4816], ["C", 0.1667, 0.6667, 0.468], ["C", 0.3333, 0.0, 0.468], ["C", 0.1667, 0.1667, 0.468], ["C", 0.3333, 0.5, 0.468], ["C", 0.5, 0.8333, 0.468], ["C", 0.5, 0.3333, 0.468], ["C", 0.6667, 0.6667, 0.468], ["C", 0.8333, 0.0, 0.468], ["C", 0.6667, 0.1667, 0.468], ["C", 0.8333, 0.5, 0.468], ["C", 0.0, 0.8333, 0.468], ["C", 0.0, 0.3333, 0.468], ["Si", 0.1667, 0.6667, 0.4274], ["Si", 0.3333, 0.0, 0.4274], ["Si", 0.1667, 0.1667, 0.4274], ["Si", 0.3333, 0.5, 0.4274], ["Si", 0.5, 0.8333, 0.4274], ["Si", 0.5, 0.3333, 0.4274], ["Si", 0.6667, 0.6667, 0.4274], ["Si", 0.8333, 0.0, 0.4274], ["Si", 0.6667, 0.1667, 0.4274], ["Si", 0.8333, 0.5, 0.4274], ["Si", 0.0, 0.8333, 0.4274], ["Si", 0.0, 0.3333, 0.4274], ["C", 1.0, 0.5, 0.414], ["C", 0.1667, 0.8333, 0.414], ["C", 0.0, 0.0, 0.414], ["C", 0.1667, 0.3333, 0.414], ["C", 0.3333, 0.6667, 0.414], ["C", 0.3333, 0.1667, 0.414], ["C", 0.5, 0.5, 0.414], ["C", 0.6667, 0.8333, 0.414], ["C", 0.5, 1.0, 0.414], ["C", 0.6667, 0.3333, 0.414], ["C", 0.8333, 0.6667, 0.414], ["C", 0.8333, 0.1667, 0.414], ["Si", 1.0, 0.5, 0.3732], ["Si", 0.1667, 0.8333, 0.3732], ["Si", 0.0, 0.0, 0.3732], ["Si", 0.1667, 0.3333, 0.3732], ["Si", 0.3333, 0.6667, 0.3732], ["Si", 0.3333, 0.1667, 0.3732], ["Si", 0.5, 0.5, 0.3732], ["Si", 0.6667, 0.8333, 0.3732], ["Si", 0.5, 1.0, 0.3732], ["Si", 0.6667, 0.3333, 0.3732], ["Si", 0.8333, 0.6667, 0.3732], ["Si", 0.8333, 0.1667, 0.3732], ["C", 0.1667, 0.6667, 0.3596], ["C", 0.3333, 0.0, 0.3596], ["C", 0.1667, 0.1667, 0.3596], ["C", 0.3333, 0.5, 0.3596], ["C", 0.5, 0.8333, 0.3596], ["C", 0.5, 0.3333, 0.3596], ["C", 0.6667, 0.6667, 0.3596], ["C", 0.8333, 0.0, 0.3596], ["C", 0.6667, 0.1667, 0.3596], ["C", 0.8333, 0.5, 0.3596], ["C", 0.0, 0.8333, 0.3596], ["C", 0.0, 0.3333, 0.3596], ["H", 0.1667, 0.6667, 0.3366], ["H", 0.3333, 0.0, 0.3366], ["H", 0.1667, 0.1667, 0.3366], ["H", 0.3333, 0.5, 0.3366], ["H", 0.5, 0.8333, 0.3366], ["H", 0.5, 0.3333, 0.3366], ["H", 0.6667, 0.6667, 0.3366], ["H", 0.8333, 0.0, 0.3366], ["H", 0.6667, 0.1667, 0.3366], ["H", 0.8333, 0.5, 0.3366], ["H", 0.0, 0.8333, 0.3366], ["H", 0.0, 0.3333, 0.3366], ["Si", 0.0012, 0.5, 0.0089], ["Si", 0.1603, 0.8296, 0.0001], ["Si", 0.9965, 0.9966, 0.9984], ["Si", 0.1718, 0.3401, 0.9991], ["Si", 0.3326, 0.6692, 1.0], ["Si", 0.3307, 0.1629, 0.997], ["Si", 0.5015, 0.4989, 0.9994], ["Si", 0.6643, 0.8305, 0.9975], ["Si", 0.4954, 0.997, 0.9995], ["Si", 0.6657, 0.3278, 0.9996], ["Si", 0.8334, 0.6631, 0.0], ["Si", 0.8348, 0.1673, 0.9977], ["C", 0.1671, 0.6677, 0.015], ["C", 0.329, 0.9977, 0.013], ["C", 0.1656, 0.1672, 0.0115], ["C", 0.336, 0.5028, 0.0134], ["C", 0.5002, 0.8328, 0.0131], ["C", 0.4987, 0.3298, 0.0124], ["C", 0.6672, 0.666, 0.0128], ["C", 0.8312, 0.9992, 0.0119], ["C", 0.667, 0.1635, 0.0128], ["C", 0.8313, 0.4963, 0.0144], ["C", 0.9967, 0.8319, 0.0137], ["C", 0.001, 0.3315, 0.0136], ["Si", 0.1677, 0.6678, 0.0555], ["Si", 0.3326, 0.0004, 0.0537], ["Si", 0.1669, 0.1666, 0.0531], ["Si", 0.3344, 0.5005, 0.054], ["Si", 0.5008, 0.8334, 0.0538], ["Si", 0.4992, 0.332, 0.0535], ["Si", 0.6667, 0.6673, 0.0537], ["Si", 0.8323, 0.9995, 0.0532], ["Si", 0.6664, 0.1654, 0.0537], ["Si", 0.8321, 0.4994, 0.0553], ["Si", 0.9994, 0.8339, 0.0541], ["Si", 1.0, 0.3317, 0.0549], ["C", 0.1667, 0.5, 0.0676], ["C", 0.3333, 0.8333, 0.0676], ["C", 0.1667, 1.0, 0.0676], ["C", 0.3333, 0.3333, 0.0676], ["C", 0.5, 0.6667, 0.0676], ["C", 0.5, 0.1667, 0.0676], ["C", 0.6667, 0.5, 0.0676], ["C", 0.8333, 0.8333, 0.0676], ["C", 0.6667, 1.0, 0.0676], ["C", 0.8333, 0.3333, 0.0676], ["C", 0.0, 0.6667, 0.0676], ["C", 0.0, 0.1667, 0.0676], ["Si", 0.1667, 0.5, 0.1084], ["Si", 0.3333, 0.8333, 0.1084], ["Si", 0.1667, 1.0, 0.1084], ["Si", 0.3333, 0.3333, 0.1084], ["Si", 0.5, 0.6667, 0.1084], ["Si", 0.5, 0.1667, 0.1084], ["Si", 0.6667, 0.5, 0.1084], ["Si", 0.8333, 0.8333, 0.1084], ["Si", 0.6667, 1.0, 0.1084], ["Si", 0.8333, 0.3333, 0.1084], ["Si", 0.0, 0.6667, 0.1084], ["Si", 0.0, 0.1667, 0.1084], ["C", 0.1667, 0.6667, 0.122], ["C", 0.3333, 0.0, 0.122], ["C", 0.1667, 0.1667, 0.122], ["C", 0.3333, 0.5, 0.122], ["C", 0.5, 0.8333, 0.122], ["C", 0.5, 0.3333, 0.122], ["C", 0.6667, 0.6667, 0.122], ["C", 0.8333, 0.0, 0.122], ["C", 0.6667, 0.1667, 0.122], ["C", 0.8333, 0.5, 0.122], ["C", 0.0, 0.8333, 0.122], ["C", 0.0, 0.3333, 0.122], ["Si", 0.1667, 0.6667, 0.1626], ["Si", 0.3333, 0.0, 0.1626], ["Si", 0.1667, 0.1667, 0.1626], ["Si", 0.3333, 0.5, 0.1626], ["Si", 0.5, 0.8333, 0.1626], ["Si", 0.5, 0.3333, 0.1626], ["Si", 0.6667, 0.6667, 0.1626], ["Si", 0.8333, 0.0, 0.1626], ["Si", 0.6667, 0.1667, 0.1626], ["Si", 0.8333, 0.5, 0.1626], ["Si", 0.0, 0.8333, 0.1626], ["Si", 0.0, 0.3333, 0.1626], ["C", 1.0, 0.5, 0.1761], ["C", 0.1667, 0.8333, 0.1761], ["C", 0.0, 0.0, 0.1761], ["C", 0.1667, 0.3333, 0.1761], ["C", 0.3333, 0.6667, 0.1761], ["C", 0.3333, 0.1667, 0.1761], ["C", 0.5, 0.5, 0.1761], ["C", 0.6667, 0.8333, 0.1761], ["C", 0.5, 1.0, 0.1761], ["C", 0.6667, 0.3333, 0.1761], ["C", 0.8333, 0.6667, 0.1761], ["C", 0.8333, 0.1667, 0.1761], ["Si", 1.0, 0.5, 0.2168], ["Si", 0.1667, 0.8333, 0.2168], ["Si", 0.0, 0.0, 0.2168], ["Si", 0.1667, 0.3333, 0.2168], ["Si", 0.3333, 0.6667, 0.2168], ["Si", 0.3333, 0.1667, 0.2168], ["Si", 0.5, 0.5, 0.2168], ["Si", 0.6667, 0.8333, 0.2168], ["Si", 0.5, 1.0, 0.2168], ["Si", 0.6667, 0.3333, 0.2168], ["Si", 0.8333, 0.6667, 0.2168], ["Si", 0.8333, 0.1667, 0.2168], ["C", 0.1667, 0.6667, 0.2304], ["C", 0.3333, 0.0, 0.2304], ["C", 0.1667, 0.1667, 0.2304], ["C", 0.3333, 0.5, 0.2304], ["C", 0.5, 0.8333, 0.2304], ["C", 0.5, 0.3333, 0.2304], ["C", 0.6667, 0.6667, 0.2304], ["C", 0.8333, 0.0, 0.2304], ["C", 0.6667, 0.1667, 0.2304], ["C", 0.8333, 0.5, 0.2304], ["C", 0.0, 0.8333, 0.2304], ["C", 0.0, 0.3333, 0.2304], ["H", 0.1667, 0.6667, 0.2535], ["H", 0.3333, 0.0, 0.2535], ["H", 0.1667, 0.1667, 0.2535], ["H", 0.3333, 0.5, 0.2535], ["H", 0.5, 0.8333, 0.2535], ["H", 0.5, 0.3333, 0.2535], ["H", 0.6667, 0.6667, 0.2535], ["H", 0.8333, 0.0, 0.2535], ["H", 0.6667, 0.1667, 0.2535], ["H", 0.8333, 0.5, 0.2535], ["H", 0.0, 0.8333, 0.2535], ["H", 0.0, 0.3333, 0.2535], ["La", 0.5661, 0.7675, 0.8625], ["O", 0.1432, 0.807, 0.9658], ["La", 0.295, 0.9248, 0.9304], ["O", 0.7921, 0.7695, 0.8457], ["O", 0.9877, 0.4872, 0.6269], ["O", 0.7745, 0.0073, 0.7801], ["La", 0.6212, 0.559, 0.7257], ["O", 0.0724, 0.884, 0.9045], ["O", 0.7567, 0.3248, 0.8437], ["O", 0.6261, 0.5627, 0.7793], ["O", 0.1705, 0.5335, 0.6891], ["O", 0.3405, 0.6771, 0.6286], ["O", 0.321, 0.555, 0.8451], ["O", 0.8557, 0.0173, 0.9004], ["O", 0.3776, 0.7674, 0.901], ["La", 0.0809, 0.6732, 0.6616], ["Sr", 0.9023, 0.432, 0.7271], ["O", 0.3079, 0.33, 0.9066], ["O", 0.5212, 0.958, 0.7414], ["O", 0.366, 0.1965, 0.6241], ["La", 0.2014, 0.3011, 0.7276], ["O", 0.5018, 0.4973, 0.9642], ["O", 0.4911, 0.3822, 0.6874], ["O", 0.9875, 0.9875, 0.9632], ["O", 0.9666, 0.24, 0.7345], ["Sr", 0.6577, 0.0147, 0.932], ["O", 0.3204, 0.8912, 0.6905], ["La", 0.3914, 0.5824, 0.9314], ["O", 0.091, 0.6818, 0.741], ["O", 0.6472, 0.1722, 0.6832], ["La", 0.794, 0.8063, 0.7931], ["O", 0.814, 0.7991, 0.7394], ["Sr", 0.9684, 0.2448, 0.79], ["O", 0.0253, 0.6894, 0.8442], ["O", 0.836, 0.6422, 0.9656], ["O", 0.2647, 0.0901, 0.8437], ["La", 0.7637, 0.5409, 0.8622], ["Sr", 0.1599, 0.6051, 0.8736], ["Sr", 0.98, 0.2867, 0.6593], ["O", 0.8305, 0.536, 0.6841], ["O", 0.6149, 0.0028, 0.848], ["Sr", 0.7568, 0.9918, 0.7279], ["O", 0.9908, 0.9919, 0.6266], ["O", 0.5719, 0.7622, 0.8116], ["O", 0.6615, 0.8406, 0.6253], ["O", 0.3169, 0.7167, 0.781], ["O", 0.6034, 0.6479, 0.9017], ["O", 0.4837, 0.1358, 0.7975], ["La", 0.2866, 0.329, 0.8581], ["O", 0.2517, 0.1042, 0.739], ["O", 0.8083, 0.1554, 0.6254], ["La", 0.322, 0.7193, 0.7258], ["O", 0.174, 0.3627, 0.9643], ["O", 0.4848, 0.9943, 0.9648], ["La", 0.197, 0.0651, 0.6569], ["O", 0.6476, 0.3543, 0.743], ["La", 0.4832, 0.135, 0.7197], ["La", 0.5279, 0.9218, 0.6591], ["O", 0.6602, 0.8236, 0.962], ["La", 0.8632, 0.1896, 0.8666], ["Sr", 0.9172, 0.4516, 0.9419], ["La", 0.0734, 0.184, 0.931], ["La", 0.8288, 0.7773, 0.9297], ["La", 0.7939, 0.7852, 0.6569], ["O", 0.5971, 0.7626, 0.6879], ["La", 0.0527, 0.8663, 0.7297], ["O", 0.3181, 0.6769, 0.9656], ["O", 0.1704, 0.8511, 0.6258], ["La", 0.3971, 0.5487, 0.7925], ["O", 0.0321, 0.1698, 0.8405], ["O", 0.0545, 0.8769, 0.7865], ["O", 0.025, 0.3689, 0.8995], ["O", 0.0139, 0.8608, 0.681], ["O", 0.1758, 0.3411, 0.626], ["O", 0.9128, 0.4426, 0.783], ["La", 0.6523, 0.3703, 0.6543], ["La", 0.5059, 0.1454, 0.8553], ["La", 0.5401, 0.9456, 0.7928], ["O", 0.396, 0.5418, 0.739], ["La", 0.3534, 0.4885, 0.6597], ["La", 0.5302, 0.3416, 0.9302], ["La", 0.6719, 0.3769, 0.7935], ["O", 0.4974, 0.0288, 0.6229], ["O", 0.8359, 0.6475, 0.6251], ["O", 0.7794, 0.5038, 0.9082], ["O", 0.68, 0.331, 0.9648], ["O", 0.5254, 0.5049, 0.6263], ["O", 0.5221, 0.3877, 0.8419], ["La", 0.0313, 0.9238, 0.8595], ["O", 0.505, 0.1332, 0.9049], ["O", 0.2178, 0.3012, 0.7833], ["La", 0.0883, 0.6737, 0.7946], ["O", 0.8542, 0.1871, 0.9626], ["La", 0.2534, 0.1095, 0.7923], ["O", 0.1638, 0.2385, 0.6807], ["O", 0.33, 0.1584, 0.9615]]}, "structure_after_r2scan": {"lattice_angstrom": [[9.228, 5.328, 0.0], [-9.228, 5.328, 0.0], [0.0, 0.0, 46.445]], "sites_fractional": [["Si", 0.0035, 0.5008, 0.5925], ["Si", 0.1689, 0.8418, 0.5895], ["Si", 0.9975, 0.999, 0.5908], ["Si", 0.1725, 0.334, 0.5929], ["Si", 0.3349, 0.6718, 0.5919], ["Si", 0.3443, 0.1712, 0.5898], ["Si", 0.5072, 0.5052, 0.5905], ["Si", 0.6676, 0.8353, 0.5907], ["Si", 0.4962, 0.9999, 0.5889], ["Si", 0.6687, 0.3335, 0.5804], ["Si", 0.8338, 0.6661, 0.59], ["Si", 0.8319, 0.1648, 0.5918], ["C", 0.1672, 0.6695, 0.5778], ["C", 0.335, 0.0035, 0.575], ["C", 0.1705, 0.1669, 0.5782], ["C", 0.3366, 0.503, 0.5783], ["C", 0.5007, 0.8345, 0.5767], ["C", 0.5042, 0.3389, 0.575], ["C", 0.6697, 0.6698, 0.5764], ["C", 0.8335, 0.0016, 0.5768], ["C", 0.6674, 0.1658, 0.5759], ["C", 0.8376, 0.5007, 0.5766], ["C", 0.9985, 0.8335, 0.5764], ["C", 0.0026, 0.3333, 0.5788], ["Si", 0.1671, 0.6668, 0.5367], ["Si", 0.3328, 0.9999, 0.5354], ["Si", 0.1668, 0.1662, 0.5368], ["Si", 0.3338, 0.501, 0.5369], ["Si", 0.4994, 0.8326, 0.5362], ["Si", 0.4997, 0.3343, 0.5345], ["Si", 0.6671, 0.668, 0.5361], ["Si", 0.8337, 0.0004, 0.5363], ["Si", 0.6669, 0.1655, 0.5348], ["Si", 0.835, 0.5008, 0.535], ["Si", 0.9993, 0.8337, 0.5361], ["Si", 0.0012, 0.3331, 0.5372], ["C", 0.1667, 0.5, 0.5224], ["C", 0.3333, 0.8333, 0.5224], ["C", 0.1667, 1.0, 0.5224], ["C", 0.3333, 0.3333, 0.5224], ["C", 0.5, 0.6667, 0.5224], ["C", 0.5, 0.1667, 0.5224], ["C", 0.6667, 0.5, 0.5224], ["C", 0.8333, 0.8333, 0.5224], ["C", 0.6667, 1.0, 0.5224], ["C", 0.8333, 0.3333, 0.5224], ["C", 0.0, 0.6667, 0.5224], ["C", 0.0, 0.1667, 0.5224], ["Si", 0.1667, 0.5, 0.4816], ["Si", 0.3333, 0.8333, 0.4816], ["Si", 0.1667, 1.0, 0.4816], ["Si", 0.3333, 0.3333, 0.4816], ["Si", 0.5, 0.6667, 0.4816], ["Si", 0.5, 0.1667, 0.4816], ["Si", 0.6667, 0.5, 0.4816], ["Si", 0.8333, 0.8333, 0.4816], ["Si", 0.6667, 1.0, 0.4816], ["Si", 0.8333, 0.3333, 0.4816], ["Si", 0.0, 0.6667, 0.4816], ["Si", 0.0, 0.1667, 0.4816], ["C", 0.1667, 0.6667, 0.468], ["C", 0.3333, 0.0, 0.468], ["C", 0.1667, 0.1667, 0.468], ["C", 0.3333, 0.5, 0.468], ["C", 0.5, 0.8333, 0.468], ["C", 0.5, 0.3333, 0.468], ["C", 0.6667, 0.6667, 0.468], ["C", 0.8333, 0.0, 0.468], ["C", 0.6667, 0.1667, 0.468], ["C", 0.8333, 0.5, 0.468], ["C", 0.0, 0.8333, 0.468], ["C", 0.0, 0.3333, 0.468], ["Si", 0.1667, 0.6667, 0.4274], ["Si", 0.3333, 0.0, 0.4274], ["Si", 0.1667, 0.1667, 0.4274], ["Si", 0.3333, 0.5, 0.4274], ["Si", 0.5, 0.8333, 0.4274], ["Si", 0.5, 0.3333, 0.4274], ["Si", 0.6667, 0.6667, 0.4274], ["Si", 0.8333, 0.0, 0.4274], ["Si", 0.6667, 0.1667, 0.4274], ["Si", 0.8333, 0.5, 0.4274], ["Si", 0.0, 0.8333, 0.4274], ["Si", 0.0, 0.3333, 0.4274], ["C", 1.0, 0.5, 0.414], ["C", 0.1667, 0.8333, 0.414], ["C", 0.0, 0.0, 0.414], ["C", 0.1667, 0.3333, 0.414], ["C", 0.3333, 0.6667, 0.414], ["C", 0.3333, 0.1667, 0.414], ["C", 0.5, 0.5, 0.414], ["C", 0.6667, 0.8333, 0.414], ["C", 0.5, 1.0, 0.414], ["C", 0.6667, 0.3333, 0.414], ["C", 0.8333, 0.6667, 0.414], ["C", 0.8333, 0.1667, 0.414], ["Si", 1.0, 0.5, 0.3732], ["Si", 0.1667, 0.8333, 0.3732], ["Si", 0.0, 0.0, 0.3732], ["Si", 0.1667, 0.3333, 0.3732], ["Si", 0.3333, 0.6667, 0.3732], ["Si", 0.3333, 0.1667, 0.3732], ["Si", 0.5, 0.5, 0.3732], ["Si", 0.6667, 0.8333, 0.3732], ["Si", 0.5, 1.0, 0.3732], ["Si", 0.6667, 0.3333, 0.3732], ["Si", 0.8333, 0.6667, 0.3732], ["Si", 0.8333, 0.1667, 0.3732], ["C", 0.1667, 0.6667, 0.3596], ["C", 0.3333, 0.0, 0.3596], ["C", 0.1667, 0.1667, 0.3596], ["C", 0.3333, 0.5, 0.3596], ["C", 0.5, 0.8333, 0.3596], ["C", 0.5, 0.3333, 0.3596], ["C", 0.6667, 0.6667, 0.3596], ["C", 0.8333, 0.0, 0.3596], ["C", 0.6667, 0.1667, 0.3596], ["C", 0.8333, 0.5, 0.3596], ["C", 0.0, 0.8333, 0.3596], ["C", 0.0, 0.3333, 0.3596], ["H", 0.1667, 0.6667, 0.3366], ["H", 0.3333, 0.0, 0.3366], ["H", 0.1667, 0.1667, 0.3366], ["H", 0.3333, 0.5, 0.3366], ["H", 0.5, 0.8333, 0.3366], ["H", 0.5, 0.3333, 0.3366], ["H", 0.6667, 0.6667, 0.3366], ["H", 0.8333, 0.0, 0.3366], ["H", 0.6667, 0.1667, 0.3366], ["H", 0.8333, 0.5, 0.3366], ["H", 0.0, 0.8333, 0.3366], ["H", 0.0, 0.3333, 0.3366], ["Si", 0.0014, 0.5007, 0.0105], ["Si", 0.1602, 0.8302, 0.9996], ["Si", 0.9969, 0.9982, 0.9988], ["Si", 0.1717, 0.3402, 0.9992], ["Si", 0.3324, 0.6683, 0.0002], ["Si", 0.3315, 0.1646, 0.9971], ["Si", 0.5012, 0.5004, 0.9995], ["Si", 0.665, 0.8319, 0.9978], ["Si", 0.4954, 0.9974, 0.9996], ["Si", 0.6661, 0.3283, 0.9996], ["Si", 0.833, 0.6651, 0.0002], ["Si", 0.8346, 0.1677, 0.9981], ["C", 0.1669, 0.6683, 0.0149], ["C", 0.3291, 0.9984, 0.0128], ["C", 0.1662, 0.168, 0.0117], ["C", 0.3355, 0.5025, 0.0136], ["C", 0.5, 0.8332, 0.0131], ["C", 0.4995, 0.3314, 0.0123], ["C", 0.6669, 0.6668, 0.013], ["C", 0.8317, 0.0002, 0.0123], ["C", 0.6665, 0.1639, 0.013], ["C", 0.8318, 0.4975, 0.0143], ["C", 0.9974, 0.833, 0.0137], ["C", 0.001, 0.3327, 0.0137], ["Si", 0.1679, 0.6682, 0.0555], ["Si", 0.3322, 0.0003, 0.0535], ["Si", 0.1672, 0.1668, 0.0531], ["Si", 0.3345, 0.5004, 0.0539], ["Si", 0.5008, 0.8333, 0.0536], ["Si", 0.4991, 0.332, 0.0533], ["Si", 0.6667, 0.6676, 0.0536], ["Si", 0.8321, 0.9995, 0.0532], ["Si", 0.666, 0.1651, 0.0536], ["Si", 0.832, 0.4995, 0.0554], ["Si", 0.9995, 0.8342, 0.0539], ["Si", 1.0, 0.3318, 0.0551], ["C", 0.1667, 0.5, 0.0676], ["C", 0.3333, 0.8333, 0.0676], ["C", 0.1667, 1.0, 0.0676], ["C", 0.3333, 0.3333, 0.0676], ["C", 0.5, 0.6667, 0.0676], ["C", 0.5, 0.1667, 0.0676], ["C", 0.6667, 0.5, 0.0676], ["C", 0.8333, 0.8333, 0.0676], ["C", 0.6667, 1.0, 0.0676], ["C", 0.8333, 0.3333, 0.0676], ["C", 0.0, 0.6667, 0.0676], ["C", 0.0, 0.1667, 0.0676], ["Si", 0.1667, 0.5, 0.1084], ["Si", 0.3333, 0.8333, 0.1084], ["Si", 0.1667, 1.0, 0.1084], ["Si", 0.3333, 0.3333, 0.1084], ["Si", 0.5, 0.6667, 0.1084], ["Si", 0.5, 0.1667, 0.1084], ["Si", 0.6667, 0.5, 0.1084], ["Si", 0.8333, 0.8333, 0.1084], ["Si", 0.6667, 1.0, 0.1084], ["Si", 0.8333, 0.3333, 0.1084], ["Si", 0.0, 0.6667, 0.1084], ["Si", 0.0, 0.1667, 0.1084], ["C", 0.1667, 0.6667, 0.122], ["C", 0.3333, 0.0, 0.122], ["C", 0.1667, 0.1667, 0.122], ["C", 0.3333, 0.5, 0.122], ["C", 0.5, 0.8333, 0.122], ["C", 0.5, 0.3333, 0.122], ["C", 0.6667, 0.6667, 0.122], ["C", 0.8333, 0.0, 0.122], ["C", 0.6667, 0.1667, 0.122], ["C", 0.8333, 0.5, 0.122], ["C", 0.0, 0.8333, 0.122], ["C", 0.0, 0.3333, 0.122], ["Si", 0.1667, 0.6667, 0.1626], ["Si", 0.3333, 0.0, 0.1626], ["Si", 0.1667, 0.1667, 0.1626], ["Si", 0.3333, 0.5, 0.1626], ["Si", 0.5, 0.8333, 0.1626], ["Si", 0.5, 0.3333, 0.1626], ["Si", 0.6667, 0.6667, 0.1626], ["Si", 0.8333, 0.0, 0.1626], ["Si", 0.6667, 0.1667, 0.1626], ["Si", 0.8333, 0.5, 0.1626], ["Si", 0.0, 0.8333, 0.1626], ["Si", 0.0, 0.3333, 0.1626], ["C", 1.0, 0.5, 0.1761], ["C", 0.1667, 0.8333, 0.1761], ["C", 0.0, 0.0, 0.1761], ["C", 0.1667, 0.3333, 0.1761], ["C", 0.3333, 0.6667, 0.1761], ["C", 0.3333, 0.1667, 0.1761], ["C", 0.5, 0.5, 0.1761], ["C", 0.6667, 0.8333, 0.1761], ["C", 0.5, 1.0, 0.1761], ["C", 0.6667, 0.3333, 0.1761], ["C", 0.8333, 0.6667, 0.1761], ["C", 0.8333, 0.1667, 0.1761], ["Si", 1.0, 0.5, 0.2168], ["Si", 0.1667, 0.8333, 0.2168], ["Si", 0.0, 0.0, 0.2168], ["Si", 0.1667, 0.3333, 0.2168], ["Si", 0.3333, 0.6667, 0.2168], ["Si", 0.3333, 0.1667, 0.2168], ["Si", 0.5, 0.5, 0.2168], ["Si", 0.6667, 0.8333, 0.2168], ["Si", 0.5, 1.0, 0.2168], ["Si", 0.6667, 0.3333, 0.2168], ["Si", 0.8333, 0.6667, 0.2168], ["Si", 0.8333, 0.1667, 0.2168], ["C", 0.1667, 0.6667, 0.2304], ["C", 0.3333, 0.0, 0.2304], ["C", 0.1667, 0.1667, 0.2304], ["C", 0.3333, 0.5, 0.2304], ["C", 0.5, 0.8333, 0.2304], ["C", 0.5, 0.3333, 0.2304], ["C", 0.6667, 0.6667, 0.2304], ["C", 0.8333, 0.0, 0.2304], ["C", 0.6667, 0.1667, 0.2304], ["C", 0.8333, 0.5, 0.2304], ["C", 0.0, 0.8333, 0.2304], ["C", 0.0, 0.3333, 0.2304], ["H", 0.1667, 0.6667, 0.2535], ["H", 0.3333, 0.0, 0.2535], ["H", 0.1667, 0.1667, 0.2535], ["H", 0.3333, 0.5, 0.2535], ["H", 0.5, 0.8333, 0.2535], ["H", 0.5, 0.3333, 0.2535], ["H", 0.6667, 0.6667, 0.2535], ["H", 0.8333, 0.0, 0.2535], ["H", 0.6667, 0.1667, 0.2535], ["H", 0.8333, 0.5, 0.2535], ["H", 0.0, 0.8333, 0.2535], ["H", 0.0, 0.3333, 0.2535], ["La", 0.5784, 0.7815, 0.8626], ["O", 0.1445, 0.8078, 0.9652], ["La", 0.3002, 0.9397, 0.9307], ["O", 0.8052, 0.7839, 0.846], ["O", 0.9988, 0.503, 0.6277], ["O", 0.8058, 0.0355, 0.7808], ["La", 0.6348, 0.5792, 0.725], ["O", 0.084, 0.9209, 0.9058], ["O", 0.7741, 0.339, 0.8432], ["O", 0.6477, 0.5839, 0.7792], ["O", 0.1962, 0.542, 0.6877], ["O", 0.3337, 0.6795, 0.6274], ["O", 0.332, 0.5672, 0.8442], ["O", 0.8563, 0.0258, 0.9009], ["O", 0.3798, 0.7758, 0.9012], ["La", 0.152, 0.717, 0.659], ["Sr", 0.9207, 0.4564, 0.7281], ["O", 0.3165, 0.3386, 0.9067], ["O", 0.5566, 0.9835, 0.7402], ["O", 0.3841, 0.1968, 0.6238], ["La", 0.2173, 0.3168, 0.7263], ["O", 0.5005, 0.5008, 0.9643], ["O", 0.4571, 0.3624, 0.6864], ["O", 0.9898, 0.9909, 0.9636], ["O", 0.9963, 0.2848, 0.7395], ["Sr", 0.6617, 0.0216, 0.9325], ["O", 0.3698, 0.904, 0.6876], ["La", 0.3919, 0.5877, 0.931], ["O", 0.1162, 0.7068, 0.7386], ["O", 0.6885, 0.2137, 0.6832], ["La", 0.8135, 0.8266, 0.7928], ["O", 0.8308, 0.8248, 0.7373], ["Sr", 0.9934, 0.2759, 0.792], ["O", 0.041, 0.7075, 0.8438], ["O", 0.8335, 0.6447, 0.9658], ["O", 0.2789, 0.1019, 0.8428], ["La", 0.7794, 0.5547, 0.862], ["Sr", 0.1683, 0.6143, 0.8732], ["Sr", 0.9888, 0.3088, 0.6592], ["O", 0.7769, 0.5703, 0.6856], ["O", 0.6243, 0.0151, 0.8479], ["Sr", 0.8053, 0.04, 0.7288], ["O", 0.9869, 0.9915, 0.626], ["O", 0.5914, 0.7816, 0.8109], ["O", 0.6644, 0.8319, 0.6258], ["O", 0.3412, 0.743, 0.7804], ["O", 0.6071, 0.6588, 0.9019], ["O", 0.501, 0.1513, 0.7972], ["La", 0.3012, 0.3429, 0.8581], ["O", 0.2743, 0.1197, 0.7387], ["O", 0.8077, 0.1547, 0.6264], ["La", 0.3552, 0.743, 0.7256], ["O", 0.1729, 0.3606, 0.9644], ["O", 0.4861, 0.996, 0.9649], ["La", 0.1931, 0.0974, 0.6547], ["O", 0.6625, 0.3692, 0.7424], ["La", 0.505, 0.1524, 0.719], ["La", 0.5926, 0.9697, 0.6585], ["O", 0.6635, 0.8278, 0.9624], ["La", 0.8744, 0.2008, 0.8675], ["Sr", 0.9252, 0.4603, 0.9429], ["La", 0.0809, 0.1838, 0.931], ["La", 0.8318, 0.7853, 0.9303], ["La", 0.8177, 0.7891, 0.6587], ["O", 0.5861, 0.7459, 0.6857], ["La", 0.0696, 0.8883, 0.7281], ["O", 0.3151, 0.6723, 0.966], ["O", 0.1747, 0.8682, 0.6239], ["La", 0.4156, 0.5674, 0.7924], ["O", 0.0495, 0.1855, 0.8422], ["O", 0.0704, 0.894, 0.7851], ["O", 0.0334, 0.3801, 0.9], ["O", 0.0541, 0.8664, 0.6789], ["O", 0.1841, 0.3334, 0.6282], ["O", 0.9303, 0.4722, 0.7827], ["La", 0.6411, 0.3874, 0.6546], ["La", 0.5192, 0.1595, 0.8552], ["La", 0.5661, 0.9679, 0.7922], ["O", 0.4088, 0.5578, 0.7393], ["La", 0.3889, 0.5411, 0.6596], ["La", 0.5393, 0.3531, 0.9307], ["La", 0.687, 0.3947, 0.7931], ["O", 0.4913, 0.0085, 0.6233], ["O", 0.8274, 0.6446, 0.6248], ["O", 0.795, 0.5222, 0.9083], ["O", 0.6841, 0.3339, 0.9649], ["O", 0.5244, 0.5014, 0.6254], ["O", 0.5374, 0.4016, 0.8412], ["La", 0.0449, 0.9406, 0.8596], ["O", 0.5157, 0.1478, 0.905], ["O", 0.238, 0.3189, 0.7832], ["La", 0.1111, 0.6988, 0.7937], ["O", 0.8554, 0.1888, 0.9631], ["La", 0.2712, 0.1268, 0.7915], ["O", 0.0868, 0.1796, 0.6875], ["O", 0.3322, 0.1622, 0.9615]]}, "definitions": "The barrier for holes is the channel's valence edge less the insulator's, and that for electrons is the insulator's conduction edge less the channel's. By our own rule, the glass's valence edge passes over one filled level for every 20 anions, which in oxides usually puts it 0.2 to 0.7 eV under the highest, and with nitrogen can put it further. Its conduction edge passes over up to as many empty levels that are spread over fewer than ten atoms.", "notes_on_the_results": {"caveats": ["Half or more of this design's stacks partly crystallised, so its mean barriers aren't those of a wholly amorphous insulator."]}, "run_times": ["r²SCAN and HSE06 on the channel's crystal (8 atoms): 8 s on 16 vCPUs (Intel Xeon).", "melt, quench and vibrations of the glass with PET-MAD, 6 runs (96 atoms): 636 to 1,810 s each on 4 vCPUs (AMD EPYC, Intel Xeon).", "r²SCAN relaxation of the glass in the DFT code, 6 runs (96 atoms): 175 to 1,143 s each on 16 vCPUs (Intel Xeon).", "levels of the glass in the DFT code, once with HSE06 and twice with dielectric-dependent PBE0, 6 runs (96 atoms): 514 to 843 s each on 16 vCPUs (Intel Xeon).", "melt and quench of the insulator on the channel with PET-MAD, 10 runs (264 atoms): 719 to 1,829 s each on 16 vCPUs (AMD EPYC, Intel Xeon).", "r²SCAN relaxation of the stack in the DFT code, 10 runs (360 atoms): 271 to 690 s each on 16 vCPUs (AMD EPYC, Intel Xeon)."]}